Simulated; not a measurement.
{"formula": "NaAg2InF8", "space_group": "I422", "property": "relaxed structure and formation energy", "method": {"name": "r²SCAN", "program": "dft", "known_error": "On oxides and halides in our tests, it missed measured formation enthalpies by 0.07 eV per atom and volumes by 1% on average. Its competing phases and elements may have used any of our builds. Put on one zero, their energies agreed within 0.13 meV per atom in nine of ten, but about one magnetic run in fifty ended in another state."}, "notes": ["A learned potential took the relaxation's first steps, and DFT finished it. No distortion of lower symmetry was looked for, except any that an order of spins or orbitals brings, so the crystal may be unstable against one.", "The hull is built from a list of measured and predicted phases of these elements, in the same method. Most of those were relaxed by a learned potential and then loosely by DFT, which in a few left the potential's cell as it was.", "In our tests the cohesive energies of 22 transition metals missed by 0.4 eV per atom on average, and a compound carries its elements' errors in proportion.", "The formation energy is relative to bcc Na, fcc Ag, tetragonal In and F₂ molecules.", "Our list of phases has no other structure of this formula, so none was compared.", "Its gap is called direct or indirect in the zone of the magnetic cell, which is twice as large as the crystal's primitive cell and folds its bands.", "r²SCAN can choose the wrong magnetic order, or give one to a crystal that really has none."], "caution": "Some of these results are doubtful; see the notes after them.", "structure": {"cell": {"a": 5.394, "c": 10.651}, "sites": [["Na", "2a", 0, 0, 0], ["Ag", "4d", 0, 0.5, 0.25], ["In", "2b", 0, 0, 0.5], ["F", "16k", 0.1841, 0.2868, 0.6139]], "relaxed_in": "r²SCAN", "before_relaxation": {"source": "a calculated one, made by putting other elements into a structure from the Materials Project or the Crystallography Open Database and relaxing it with the learned potential PET-OMat", "space_group": "I422", "cell": {"a": 5.524, "c": 10.806}, "sites": [["Na", "2a", 0, 0, 0], ["Ag", "4d", 0, 0.5, 0.25], ["In", "2b", 0, 0, 0.5], ["F", "16k", 0.1786, 0.2892, 0.613]]}}, "values": {"formation_energy_eV_per_atom": -2.108, "energy_above_hull_meV_per_atom": 6, "cohesive_energy_eV_per_atom": 3.46, "band_gap_eV": 1.38, "gap_is_direct": true, "least_direct_gap_eV": 1.38, "density_g_per_cm3": 5.42, "volume_Å3_per_atom": 12.91, "magnetic_order": "antiferromagnetic", "kind_of_order_is_decided_in_this_method": true, "net_moment_μB_per_formula_unit": 0.0, "dimensions_of_bonding": 3, "is_polar": false, "nearest_neighbours_Å": {"Ag–F": 2.1, "In–F": 2.2, "Na–F": 2.39}, "neighbours": {"Na": "8 F at 2.39 Å", "Ag": "8 F (4 at 2.10 and 4 at 2.72 Å)", "In": "8 F at 2.20 Å", "F": "2 Ag at 2.10 and 2.72 Å, 1 In at 2.20 Å and 1 Na at 2.39 Å"}, "shortest_distances_of_other_pairs_Å": {"Na–Ag": 3.79, "Ag–In": 3.79, "Na–In": 3.81, "Ag–Ag": 3.81}, "lowest_mixture_of_other_formulas": [{"formula": "AgF2", "space_group": "Pbca", "share_of_atoms": 0.5, "formation_energy_eV_per_atom": -1.328, "structure_is_from": "the Materials Project"}, {"formula": "NaInF4", "space_group": "P2_1", "share_of_atoms": 0.5, "formation_energy_eV_per_atom": -2.9, "structure_is_from": "our own calculations"}], "energy_above_that_mixture_meV_per_atom": 6}, "notes_on_the_results": {"notes": ["Through its 8 F, Na shares edges with 8 Ag and 4 In. Through its 8 F, Ag shares edges with 4 Na, 4 Ag and 4 In. Through its 8 F, In shares edges with 4 Na and 8 Ag.", "Without a U, the gap in r²SCAN of a compound with moments on an open d shell can be several times too narrow."]}, "run_times": {"relaxation_and_ground_state": ["The learned potential PET-MAD, first guess at the structure, which DFT may not use (12 atoms): 13 s on 4 vCPUs (AMD EPYC).", "r²SCAN single point, 9 runs: from 10 s (12 atoms, 75 k-points, light settings) to 35 s (24 atoms, 64 k-points, spin-polarised, light settings) on 4 vCPUs (Intel Xeon), summing to 3.7 min.", "r²SCAN single point, 4 runs (24 atoms, spin-polarised): from 10 s to 18 s (both of those: 64 k-points, light settings) on 16 vCPUs (Intel Xeon), summing to 58 s.", "r²SCAN relaxation (12 atoms, 147 k-points, spin-polarised, 6 steps): 14 s on 16 vCPUs (Intel Xeon).", "r²SCAN single point with band energies, 2 runs (24 atoms, 128 k-points, spin-polarised): 26 s (bands at 9 k-points) and 53 s (bands at 45 k-points) on 16 vCPUs (Intel Xeon).", "Together these used 56 vCPU-minutes."]}}